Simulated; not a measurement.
{"formula": "Zn4MnO5", "space_group": "P3m1", "property": "orbital make-up of the electronic states", "method": {"name": "r²SCAN+U (U = 1.7 eV on Mn), with Löwdin's projections of the states", "program": "our DFT code", "known_error": "In our tests on eleven compounds of Cr to Ni, VASP's U, which acts on other orbitals than our DFT code's, gave the d states 1 to 9 points more of the valence edge, in one made the lowest empty state another band's, and moved the d states' centre up by up to 0.4 eV and the anion's p down by up to 0.6 in the five where those were compared, while another choice of orbitals often changes a share by 10 to 60% of itself."}, "notes": ["Our DFT code projects the states on free atoms' orbitals, made orthogonal by Löwdin's method, and our own script averages over energy, so counts and shares are approximate.", "A shell's centre is the mean energy of the middle 80% of its filled states, over all its element's atoms, and its marks are the means around their 10% and 90% points. Its count includes its share of the bonds, so a formally empty shell has one too.", "What a shell has below the lowest energy that is counted, as in the 2s bands of N, O and F, is left out, so its count can be short.", "In our tests against measurement (in arXiv:1505.05245 and arXiv:2007.11150), r²SCAN put the d states of Zn and Cd 1.6 to 3.2 eV too high.", "Energies are from the valence-band top, and states are counted down to −12 eV, or −17 for Zn 3d. A shell may have gaps between its marks, so its centre is a mean and needn't be a level. Weight in a distant band can pull a mark far out, and the centre too.", "The U lowers the filled states of the shell that it acts on and raises the empty ones, so these figures depend on its size.", "The shares of the highest filled and the lowest empty state are means over any states that are degenerate with them. Those within 0.3 eV can differ, since a flatter band nearby can outweigh that state.", "The remaining notes are on the crystal's structure and ground state.", "A non-collinear magnetic order, of which none was calculated, may be lower.", "In our tests on oxides of divalent Mn or Ni, the gap in r²SCAN with a U was mostly too narrow, by up to 1.8 eV.", "r²SCAN+U can choose the wrong magnetic order, or give one to a crystal that really has none."], "caution": "Some of these results are doubtful; see the notes after them.", "structure": {"cell": {"a": 3.252, "c": 26.411}, "sites": [["Zn", "1a", 0, 0, 0], ["Zn", "1a", 0, 0, 0.1965], ["Zn", "1a", 0, 0, 0.3929], ["Zn", "1a", 0, 0, 0.5893], ["Zn", "1a", 0, 0, 0.7946], ["Zn", "1b", "1/3", "2/3", 0.0982], ["Zn", "1b", "1/3", "2/3", 0.2947], ["Zn", "1b", "1/3", "2/3", 0.4912], ["Mn", "1b", "1/3", "2/3", 0.6917], ["Mn", "1b", "1/3", "2/3", 0.897], ["O", "1a", 0, 0, 0.1216], ["O", "1a", 0, 0, 0.3181], ["O", "1a", 0, 0, 0.5145], ["O", "1a", 0, 0, 0.7201], ["O", "1a", 0, 0, 0.9254], ["O", "1b", "1/3", "2/3", 0.0234], ["O", "1b", "1/3", "2/3", 0.2199], ["O", "1b", "1/3", "2/3", 0.4163], ["O", "1b", "1/3", "2/3", 0.6131], ["O", "1b", "1/3", "2/3", 0.8184]], "relaxed_in": "r²SCAN+U (U = 1.7 eV on Mn)", "starting_structure": "a calculated one from the Materials Project"}, "values": {"filled_shells": {"Zn 3d": {"electrons_per_atom": 9.9, "centre_eV": -5.42, "lower_mark_eV": -6.6, "upper_mark_eV": -3.1}, "Mn 3d": {"electrons_per_atom": 5.2, "centre_eV": -2.44, "lower_mark_eV": -5.1, "upper_mark_eV": -0.5}, "O 2p": {"electrons_per_atom": 5.4, "centre_eV": -3.89, "lower_mark_eV": -6.6, "upper_mark_eV": -1.4}}, "shares_within_0.3_eV_of_the_valence_band_top_percent": {"Mn 3d": 52, "O 2p": 43, "Zn 3d": 2, "the rest": 4}, "shares_within_0.3_eV_of_the_conduction_band_bottom_percent": {"O 2p": 9, "Zn 3d": 1, "Mn 3d": 1, "the rest": 89}, "shares_of_the_highest_filled_state_percent": {"Mn 3d": 50, "O 2p": 44, "Zn 3d": 2, "the rest": 4}, "shares_of_the_lowest_empty_state_percent": {"O 2p": 1, "the rest": 98}}, "ground_state": {"method": "r²SCAN+U", "program": "our DFT code", "energy_above_hull_meV_per_atom": 8, "magnetic_order": "antiferromagnetic"}, "notes_on_the_results": {"notes": ["The rest of the states lies in shells that aren't named, such as most elements' outer s, or in no orbital, as between the atoms. At the conduction-band bottom it is so large that the named shells are a poor description. Most metals' empty p shells aren't projected on, so their neighbours' counts and shares take in part of that weight.", "The remaining notes are on the crystal's structure and ground state.", "In its magnetic order, a distortion shifts atoms by up to 0.05 Å, which is averaged out in the structure that is given."]}, "run_times": {"this_property": ["Our DFT code, r²SCAN+U single point with density of states (80 atoms, 75 k-points, 270-point k-mesh for the density of states, spin-polarised): 35 min on 16 vCPUs (AMD EPYC)."]}}